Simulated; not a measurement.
{"formula": "Mg2TeSe", "space_group": "Cm", "property": "point defect", "of": {"defect": "interstitial Mg"}, "method": {"name": "HSE06 supercell at one k-point, with the atoms held where r²SCAN+rVV10 left them after a search in PBEsol, and corrected for its size", "program": "VASP 6.6.1, with our DFT code for the band gap and the permittivities, and pydefect 0.10.1 for the correction"}, "notes": ["Charges from +2 to 0 were calculated, in a supercell of 48 atoms whose images lie 11.5 Å apart. There, at one mean-value k-point, away from Γ, VASP relaxed seven defect structures with PBEsol, and then, with r²SCAN+rVV10, the best at each charge that the defect held. A relaxation stops, often at its first step in the second functional, once it is predicted to gain under 4 meV more in the first or 8 meV in the second, and that gain is counted. One that runs out of steps may have up to 50 meV left. The size correction (after Kumagai and Oba) uses a static permittivity of 7.0 to 7.1 by axis.", "Only its likeliest places were calculated, so a lower one may have been missed. Only the nearest neighbours are listed, so longer bonds may be left out.", "The remaining notes are on the crystal's structure and ground state.", "The gap in r²SCAN+rVV10 is typically 20 to 30% too narrow, by our tests.", "With spin–orbit coupling a gap in r²SCAN+rVV10 is usually too narrow, so it needn't be nearer the real one than the gap without."], "caution": "Some of these results are doubtful; see the notes after them.", "values": {"host_band_gap_eV": 3.01, "stable_charges": [2, 1, 0], "further_charges_may_be_stable": true, "transition_levels": [{"charges": "+2/+1", "above_valence_band_eV": 2.32, "below_conduction_band_eV": 0.69}, {"charges": "+1/0", "above_valence_band_eV": null, "below_conduction_band_eV": null}]}, "structure": {"cell": {"a": 14.476, "b": 4.377, "c": 7.567, "beta": 100.3}, "sites": [["Mg", "2a", 0, 0, 0], ["Mg", "2a", 0.2345, 0, 0.7426], ["Mg", "2a", 0.4795, 0, 0.4596], ["Mg", "2a", 0.7451, 0, 0.2121], ["Te", "2a", 0.4294, 0, 0.7971], ["Te", "2a", 0.6741, 0, 0.5307], ["Se", "2a", 0.1814, 0, 0.0488], ["Se", "2a", 0.9257, 0, 0.2862]], "relaxed_in": "r²SCAN+rVV10", "starting_structure": "a calculated one from the Alexandria database"}, "ground_state": {"method": "r²SCAN+rVV10", "program": "our DFT code", "energy_above_hull_meV_per_atom": 26, "magnetic_order": "none"}, "notes_on_the_results": {"notes": ["VASP then ran HSE06 on four of the defect's structures and on the perfect cell, with the atoms held. Those are the states that were stable in r²SCAN or might become so, and the hybrid hasn't tested any other charge. The valence-band top is the perfect cell's highest level, moved by r²SCAN's step from its k-point to the true top, and the gap of 3.0 eV is HSE06's by our DFT code. These values leave out spin–orbit coupling, which narrows the ground state's gap by 0.10 eV.", "A carrier that is widely spread in r²SCAN isn't shown to be localised in the hybrid. In so small a cell its exchange with itself and the size correction then make its level too deep, so that isn't settled.", "As the Fermi level rises through the gap, the defect's charge goes from +2 to +1, then 0. (+2/+1) lies 2.32 eV above the valence-band top and 0.69 eV below the conduction-band bottom. (+1/0) isn't settled, and came out 2.89 eV above the valence-band top and 0.13 eV below the conduction-band bottom. No negative state was found to be stable in the gap.", "Counting from the valence-band top, the study from r²SCAN+rVV10's energies, in the same gap, has (+2/+1) at 2.03 eV; (+1/0) not settled. That study's energy at a charge of +1 isn't plain r²SCAN's, whose self-interaction tends to spread a carrier. The trapped electron's energy is taken from its orbital, as calculated in the same structure without that carrier. Not all of that study's levels are settled.", "At a charge of +2, it has 2 Se at 2.86 to 2.94 Å, 4 Te at 2.98 to 3.01 Å and 4 Mg at 3.03 to 3.08 Å. At a charge of +1, with one unpaired electron and 48% of the atoms' spin on one Mg, it has 2 Se at 2.88 to 3.11 Å, 4 Mg at 2.95 to 3.02 Å and 4 Te at 3.03 to 3.14 Å. At a charge of 0, it has 4 Mg at 2.88 to 2.95 Å, 2 Se at 2.94 to 3.17 Å and 4 Te at 3.08 to 3.24 Å.", "With self-interaction taken out, the study in r²SCAN traps an electron 0.98 eV from the conduction-band bottom, at a charge of +1. Methods can differ by half an eV or more on such a carrier, even on one structure.", "No run was made at a negative charge, since the search stops where PBEsol shows no level of the defect's own for more electrons, so such a state isn't ruled out.", "HSE06 often makes so wide a gap too narrow, by a few tenths of an eV or, in the widest, by over 2 eV, so levels may lie further from one edge or both than is given, and one just inside the true gap may be missed.", "Another form of this crystal is 3 meV per atom lower, so this one may be unstable to a distortion that this supercell can't hold."], "on_the_method": {"known_error": "This sort of defect wasn't checked systematically, but donors' levels deeper than 0.1 eV were 0.3 eV from measured ones on average, and anion vacancies' 0.5 eV."}}, "run_times": {"this_property": ["Our DFT code, r²SCAN single point, 2 runs (8 atoms): 9 s (48 k-points) and 21 s (160 k-points) on 4 vCPUs (AMD EPYC).", "Our DFT code, r²SCAN single point with band energies, 3 runs (8 atoms, 48 k-points): from 12 s (bands at 16 k-points) to 26 s (bands at 97 k-points) on 4 vCPUs (AMD EPYC), summing to 50 s.", "Our DFT code, HSE06 single point with band energies (8 atoms, 48 k-points, bands at 1 k-point): 46 s on 16 vCPUs (AMD EPYC).", "Our DFT code, r²SCAN single point with band energies (8 atoms, 80 k-points, bands at 4 k-points): 24 s on 4 vCPUs (Intel Xeon).", "Our DFT code, r²SCAN DFPT Γ-point phonons, permittivity and Born charges with their ground state (8 atoms, 72 k-points, further k-points of its own for the field's response): 55 s on 16 vCPUs (Intel Xeon).", "pydefect, finite-size charge corrections, 15 runs: 1 to 3 s each on 4 vCPUs (AMD EPYC), summing to 31 s.", "Its runs, timed or not, include those on the perfect crystal, and the semilocal search for the defect's structures."]}}